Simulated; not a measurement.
{"formula": "Sc4Co2Au", "space_group": "R-3m", "property": "magnetic moments under pressure", "method": {"name": "r²SCAN, from cells of slightly less and more volume with the shape and atoms relaxed, at 0 K", "program": "dft", "known_error": "In our tests of r²SCAN on three strongly magnetic metals, the net moment's fall with pressure was within 12% of the measured one in two of them, but three times too small in YFe₂, and in 29 crystals whose d ln m/d ln V was 1 or more, another meta-GGA found no magnetic order in half, and typically differed by a factor of two in the rest."}, "notes": ["The values leave out spin–orbit coupling.", "The remaining notes are on the crystal's structure and ground state.", "r²SCAN puts the magnetic metals Cr, Fe and Co too low in energy beside many of their compounds, so one that has been made can seem unstable, most of all where that element is among its competing phases.", "r²SCAN can give a metal moments that are too large, or that the real one lacks, and can choose the wrong order."], "caution": "The crystal's structure or ground state is in some doubt; see the notes after the results.", "values": {"log_moment_slope_with_log_volume": 3.38, "hydrostatic_bulk_modulus_GPa": 82.6}, "structure": {"cell": {"a": 4.518, "c": 21.713}, "sites": [["Sc", "6c", 0, 0, 0.1315], ["Sc", "6c", 0, 0, 0.3838], ["Co", "6c", 0, 0, 0.2539], ["Au", "3a", 0, 0, 0]], "relaxed_in": "r²SCAN", "starting_structure": "a guess, made by putting other elements into a known structure and scaling its cell"}, "ground_state": {"method": "r²SCAN", "program": "dft", "energy_above_hull_meV_per_atom": 156, "magnetic_order": "antiferromagnetic"}, "notes_on_the_results": {"notes": ["With 2% less and more volume (steps of 0.02 in ln V), and the shape and atoms relaxed, in the same magnetic order, the pressure changes by +1.72 and −1.59 GPa, which is a bulk modulus of 82.6 GPa. Each 1% of volume changes a by 0.31% and c by 0.37%.", "The integral of the spin density's size, which is 0.54 μB per atom, changes by −7.06% when squeezed and by +6.45% when stretched, so d ln m/d ln V is 3.38.", "The remaining notes are on the crystal's structure and ground state.", "In its magnetic order, a distortion strains the crystal by up to 0.4% and shifts atoms by up to 0.02 Å, which is averaged out in the structure that is given."]}, "run_times": {"this_property": ["r²SCAN relaxation in a fixed cell, 7 runs (14 atoms, 432 k-points, spin-polarised): from 44 s (2 steps) to 85 s (4 steps) on 16 vCPUs, summing to 7.8 min."]}}